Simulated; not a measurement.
{"formula": "Sc6CuIn2", "space_group": "P-62m", "property": "a calculation that gave no result", "of": {"calculation": "magnetocrystalline anisotropy", "settings": {"functional": "r2SCAN", "self-consistent": false}}, "method": {"name": "magnetocrystalline anisotropy, for the crystal as relaxed in r²SCAN", "program": "dft"}, "notes": ["The remaining notes are on the crystal's structure and ground state.", "r²SCAN can give a metal moments that are too large, or that the real one lacks, and can choose the wrong order."], "structure": {"cell": {"a": 8.145, "c": 3.518}, "sites": [["Sc", "3f", 0.3943, 0, 0], ["Sc", "3g", 0.7537, 0, 0.5], ["Cu", "1a", 0, 0, 0], ["In", "2d", "1/3", "2/3", 0.5]], "relaxed_in": "r²SCAN", "starting_structure": "a calculated one from the Alexandria database"}, "ground_state": {"method": "r²SCAN", "program": "dft", "energy_above_hull_meV_per_atom": 20, "magnetic_order": "ferromagnetic"}, "notes_on_the_results": {"notes": ["The anisotropy is not settled, since the spins' response to spin–orbit coupling could not be solved."]}, "run_times": {"this_calculation": ["r²SCAN single point with force-theorem magnetic anisotropy, stopped by an error (9 atoms, 275 k-points, spin-polarised): 82 s on 16 vCPUs (Intel Xeon)."]}}